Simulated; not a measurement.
{"material": "amorphous B₀.₅Si₀.₅O₀.₃₉N₀.₉₁ on InGaAs₂", "family": "amorphous insulators on silicon, germanium and other cubic channels", "design": {"channel": "InGaAs2", "host": "Si", "guest": "B", "share": 0.5, "nitrogen": 0.7}, "what": "one periodic stack of amorphous B₀.₅Si₀.₅O₀.₃₉N₀.₉₁ and InGaAs₂(001), with two interfaces", "formula": "Ga24In24As40B42N82O36Si42", "method": "A stack is periodic, with two abrupt interfaces on InGaAs₂(001), and has no native oxide, interlayer, hydrogen or fixed charge. Both of the channel's faces end in Ga and In. The insulator has just enough extra anions to take the electrons of the faces' cut bonds. The channel is an unstrained, ordered cell of eight atoms, and not a random alloy. The insulator was melted and quenched between the faces by the learned potential PET-MAD, with every mass set to 25 u, under restraints that keep the channel whole, its back bonds free of anions, the anions apart and the film unpolarised. Then r²SCAN relaxed it for up to about eight steps at one k-point, with the channel's inner planes held, and lined up the two sides by the potentials at their atoms. The insulator's edges are medians over 4 cells of the glass alone, which PET-MAD quenched and r²SCAN relaxed. They are from PBE0 with 1/ε∞ of exact exchange, in one snapshot of PET-MAD's zero-point and 300 K vibrations. The channel's edges are HSE06's at r²SCAN's lattice, with the valence edge raised as spin–orbit coupling raises r²SCAN's. The code is our DFT code, but for the channel's lattice and spin–orbit shift and the glass's ε∞, which are VASP's.", "check_against_measurements": {"summary": "This method failed its check, against internal photoemission from one group on 12 channels and photoemission from seven groups on silicon. Between channels, a change in the insulator's conduction edge over the channel's valence edge was 0.68 eV off (root mean square), where 0.5 was allowed and predicting no change gives 0.70. A change of insulator was 0.69 eV off for electrons, against 0.64, and 0.87 for holes, against 0.92. Without silica, both were about twice as far off as predicting no change. Against internal photoemission, the conduction edges of insulators other than silica lay 0.5 eV too low on silicon, on average, and 0.5 eV too high on germanium. Barriers for holes were 0.7 eV too high on average, and Al₂O₃'s and HfO₂'s on silicon 0.9 to 2.3 eV too high. Nine of the alloy channels weren't compared, SiGe among them. The channel's gap, which the barrier for electrons subtracts, is unchecked, as are the density, the permittivity and the bonds.", "properties": {}}, "caveats": ["The potential feels no long-range field, and it sets where the ions near the interface end up, and so the interface's dipole. Melting eight pairs again in r²SCAN moved their mean barriers by up to 0.7 eV, and the standard errors leave that out.", "A stack has a gap if r²SCAN gives it over 0.3 eV at its one k-point. The others are averaged in, and the mean is unsound if they are the majority.", "By our own rule, a cell is partly crystallised if its cations' strongest Bragg peak is over half a perfect crystal's. Glassy ones have 0.15 to 0.4 of it, and some lie between.", "The hybrid's gaps of these glasses can miss those of real films by about 2 eV either way. Silica's is 9.9 eV against a measured 8.9 (Afanas'ev and Stesmans, 2000)."], "this_stack": {"electron_barrier_ev": null, "hole_barrier_ev": null, "r2scan_gap_at_one_k_point_ev": 0.033}, "mean_of_all_stacks": {"electron_barrier_ev": null, "hole_barrier_ev": null, "percent_with_a_gap": 20.0}, "partly_crystallised": false, "strongest_bragg_peak_of_the_cations": 0.153, "mean_atom_of_the_channel_faces": {"bonds_to_insulator_anions": 1.812, "bonds_to_insulator_cations": 0.312, "bonds_along_the_face": 0.125, "share_with_under_four_bonds": 0.125}, "largest_force_left_ev_angstrom": 0.136, "quench_ps": 14.1, "structure_from_learned_potential": {"lattice_angstrom": [[11.782, 0.0, 0.0], [0.0, 11.782, 0.0], [0.0, 0.0, 35.691]], "sites_fractional": [["Ga", 0.9883, 0.9888, 0.4023], ["In", 0.2279, 0.2601, 0.4121], ["Ga", 0.9871, 0.5016, 0.4251], ["In", 0.2139, 0.7061, 0.4122], ["Ga", 0.4895, 0.0223, 0.416], ["In", 0.786, 0.2889, 0.4011], ["Ga", 0.4939, 0.4836, 0.4095], ["In", 0.7742, 0.7836, 0.4004], ["As", 0.0984, 0.3882, 0.3725], ["As", 0.378, 0.1395, 0.3724], ["As", 0.1181, 0.8629, 0.3691], ["As", 0.3836, 0.6234, 0.3733], ["As", 0.6114, 0.3724, 0.3669], ["As", 0.883, 0.1266, 0.3656], ["As", 0.5983, 0.8845, 0.3749], ["As", 0.887, 0.6201, 0.3724], ["Ga", 0.0042, 0.2543, 0.3284], ["In", 0.2509, 0.0004, 0.331], ["Ga", 0.9989, 0.7464, 0.3288], ["In", 0.2471, 0.4974, 0.3307], ["Ga", 0.4966, 0.2481, 0.3282], ["In", 0.7418, 0.9977, 0.3291], ["Ga", 0.4944, 0.7491, 0.3305], ["In", 0.7498, 0.5032, 0.3291], ["As", 0.1151, 0.125, 0.2888], ["As", 0.385, 0.375, 0.2888], ["As", 0.1151, 0.625, 0.2888], ["As", 0.385, 0.875, 0.2888], ["As", 0.6151, 0.125, 0.2888], ["As", 0.885, 0.375, 0.2888], ["As", 0.6151, 0.625, 0.2888], ["As", 0.885, 0.875, 0.2888], ["Ga", 0.0, 0.0, 0.2476], ["In", 0.25, 0.25, 0.2476], ["Ga", 0.0, 0.5, 0.2476], ["In", 0.25, 0.75, 0.2476], ["Ga", 0.5, 0.0, 0.2476], ["In", 0.75, 0.25, 0.2476], ["Ga", 0.5, 0.5, 0.2476], ["In", 0.75, 0.75, 0.2476], ["As", 0.1151, 0.375, 0.2063], ["As", 0.385, 0.125, 0.2063], ["As", 0.1151, 0.875, 0.2063], ["As", 0.385, 0.625, 0.2063], ["As", 0.6151, 0.375, 0.2063], ["As", 0.885, 0.125, 0.2063], ["As", 0.6151, 0.875, 0.2063], ["As", 0.885, 0.625, 0.2063], ["Ga", 0.0, 0.25, 0.1651], ["In", 0.25, 0.0, 0.1651], ["Ga", 0.0, 0.75, 0.1651], ["In", 0.25, 0.5, 0.1651], ["Ga", 0.5, 0.25, 0.1651], ["In", 0.75, 0.0, 0.1651], ["Ga", 0.5, 0.75, 0.1651], ["In", 0.75, 0.5, 0.1651], ["As", 0.1151, 0.125, 0.1238], ["As", 0.385, 0.375, 0.1238], ["As", 0.1151, 0.625, 0.1238], ["As", 0.385, 0.875, 0.1238], ["As", 0.6151, 0.125, 0.1238], ["As", 0.885, 0.375, 0.1238], ["As", 0.6151, 0.625, 0.1238], ["As", 0.885, 0.875, 0.1238], ["Ga", 0.005, 0.9943, 0.0838], ["In", 0.2548, 0.2505, 0.0811], ["Ga", 0.0096, 0.4877, 0.0845], ["In", 0.2545, 0.7428, 0.0814], ["Ga", 0.5068, 0.9948, 0.0852], ["In", 0.7586, 0.2505, 0.0809], ["Ga", 0.5029, 0.4999, 0.0794], ["In", 0.7487, 0.7506, 0.0828], ["As", 0.1226, 0.3841, 0.0384], ["As", 0.4038, 0.1233, 0.0468], ["As", 0.1363, 0.8917, 0.0426], ["As", 0.3714, 0.6149, 0.0343], ["As", 0.6483, 0.4009, 0.0407], ["As", 0.8986, 0.1145, 0.0396], ["As", 0.6083, 0.8688, 0.0414], ["As", 0.9015, 0.6253, 0.0469], ["Ga", 0.0683, 0.2021, 0.0096], ["In", 0.3014, 0.9903, 0.9967], ["Ga", 0.034, 0.7434, 0.013], ["In", 0.2384, 0.4994, 0.9809], ["Ga", 0.5477, 0.2355, 0.0145], ["In", 0.7308, 0.0127, 0.0036], ["Ga", 0.444, 0.789, 0.0016], ["In", 0.7829, 0.5478, 0.9933], ["N", 0.4827, 0.4402, 0.4954], ["N", 0.1735, 0.2988, 0.7389], ["N", 0.5791, 0.2122, 0.9167], ["N", 0.2985, 0.8466, 0.8622], ["Si", 0.703, 0.2628, 0.6165], ["B", 0.1856, 0.3458, 0.7034], ["Si", 0.1885, 0.5667, 0.6844], ["Si", 0.8649, 0.3329, 0.8861], ["B", 0.2552, 0.2104, 0.9644], ["B", 0.5914, 0.4738, 0.4801], ["B", 0.2456, 0.2438, 0.7696], ["N", 0.3302, 0.8831, 0.7369], ["N", 0.1486, 0.0986, 0.5565], ["N", 0.0542, 0.1467, 0.8569], ["Si", 0.1088, 0.6984, 0.4817], ["B", 0.9798, 0.146, 0.8903], ["O", 0.9202, 0.4618, 0.8825], ["N", 0.6725, 0.2146, 0.7258], ["B", 0.9329, 0.8492, 0.4592], ["N", 0.2636, 0.4418, 0.6916], ["B", 0.7275, 0.4994, 0.5877], ["N", 0.6396, 0.4487, 0.7252], ["B", 0.8217, 0.7929, 0.9569], ["N", 0.553, 0.2376, 0.6142], ["N", 0.8204, 0.2846, 0.5167], ["N", 0.7567, 0.882, 0.7305], ["N", 0.5031, 0.7407, 0.9559], ["N", 0.7391, 0.6078, 0.5848], ["O", 0.0633, 0.8921, 0.5494], ["O", 0.9984, 0.0324, 0.8003], ["O", 0.4252, 0.6848, 0.8222], ["O", 0.8357, 0.1536, 0.6866], ["N", 0.9044, 0.0316, 0.741], ["Si", 0.7861, 0.3591, 0.4763], ["O", 0.5227, 0.9322, 0.9189], ["N", 0.6076, 0.2967, 0.8471], ["N", 0.8708, 0.7629, 0.5552], ["B", 0.8666, 0.0993, 0.586], ["O", 0.1504, 0.2379, 0.6095], ["Si", 0.2882, 0.597, 0.6064], ["B", 0.9697, 0.9648, 0.6373], ["N", 0.2382, 0.5118, 0.9182], ["Si", 0.2186, 0.2786, 0.4975], ["Si", 0.6093, 0.8953, 0.8825], ["Si", 0.3648, 0.4113, 0.6593], ["Si", 0.2778, 0.3706, 0.9149], ["Si", 0.7122, 0.5681, 0.7126], ["Si", 0.8112, 0.003, 0.9129], ["N", 0.9491, 0.2443, 0.9087], ["N", 0.8314, 0.2966, 0.8407], ["O", 0.2113, 0.012, 0.9078], ["N", 0.87, 0.3991, 0.4406], ["B", 0.6527, 0.8172, 0.7358], ["B", 0.3768, 0.4277, 0.4748], ["O", 0.5494, 0.8533, 0.7464], ["Si", 0.8752, 0.3246, 0.7957], ["O", 0.9372, 0.0331, 0.8994], ["N", 0.7159, 0.3852, 0.5849], ["N", 0.7203, 0.3062, 0.6629], ["N", 0.3617, 0.1441, 0.5785], ["B", 0.7442, 0.2225, 0.6929], ["O", 0.9427, 0.7816, 0.9634], ["O", 0.0243, 0.8561, 0.6386], ["O", 0.4724, 0.3199, 0.9805], ["B", 0.0529, 0.1549, 0.4569], ["N", 0.2254, 0.5399, 0.5671], ["Si", 0.4631, 0.2642, 0.9397], ["N", 0.7348, 0.3499, 0.7882], ["O", 0.951, 0.1387, 0.4752], ["O", 0.6843, 0.5425, 0.6674], ["B", 0.9078, 0.5277, 0.9134], ["N", 0.3769, 0.9309, 0.7969], ["N", 0.2481, 0.2509, 0.8841], ["O", 0.5971, 0.5247, 0.4458], ["N", 0.5166, 0.0872, 0.7512], ["O", 0.7329, 0.9532, 0.8792], ["O", 0.1206, 0.8599, 0.7068], ["N", 0.2531, 0.0572, 0.6439], ["B", 0.0847, 0.3034, 0.6351], ["B", 0.0476, 0.5179, 0.7792], ["O", 0.5332, 0.9205, 0.8462], ["B", 0.1088, 0.5836, 0.5555], ["Si", 0.4105, 0.0707, 0.4821], ["O", 0.3741, 0.4125, 0.4364], ["Si", 0.0002, 0.8547, 0.6846], ["N", 0.3556, 0.1599, 0.9415], ["Si", 0.9927, 0.7809, 0.5346], ["Si", 0.2502, 0.8124, 0.7063], ["Si", 0.4563, 0.9548, 0.7562], ["B", 0.631, 0.286, 0.8878], ["Si", 0.505, 0.3689, 0.8181], ["O", 0.8455, 0.5382, 0.7216], ["N", 0.9049, 0.0791, 0.5459], ["B", 0.4886, 0.4889, 0.9117], ["N", 0.7013, 0.7063, 0.7243], ["N", 0.4264, 0.5748, 0.8889], ["N", 0.0932, 0.6732, 0.5288], ["N", 0.6923, 0.442, 0.5013], ["N", 0.3457, 0.9665, 0.5183], ["N", 0.2407, 0.6101, 0.8556], ["B", 0.3021, 0.5727, 0.8913], ["N", 0.1894, 0.1333, 0.9862], ["Si", 0.9582, 0.6111, 0.7164], ["Si", 0.289, 0.0833, 0.5406], ["N", 0.7246, 0.3543, 0.9022], ["Si", 0.1748, 0.9014, 0.8832], ["Si", 0.2963, 0.7278, 0.8343], ["N", 0.2349, 0.7613, 0.7902], ["B", 0.7919, 0.9842, 0.7491], ["Si", 0.2887, 0.1697, 0.6197], ["N", 0.1296, 0.2482, 0.4631], ["N", 0.4027, 0.37, 0.5587], ["B", 0.5265, 0.817, 0.9267], ["B", 0.712, 0.4559, 0.9231], ["N", 0.2285, 0.6686, 0.7174], ["N", 0.5403, 0.1029, 0.4627], ["Si", 0.2987, 0.1193, 0.899], ["B", 0.8925, 0.0629, 0.7013], ["Si", 0.3036, 0.8908, 0.4796], ["B", 0.4846, 0.3698, 0.5286], ["N", 0.9466, 0.2183, 0.7721], ["O", 0.7543, 0.1131, 0.9303], ["B", 0.9475, 0.095, 0.7723], ["B", 0.6407, 0.1101, 0.7489], ["N", 0.917, 0.7473, 0.7035], ["B", 0.3028, 0.8579, 0.7757], ["N", 0.3545, 0.723, 0.6003], ["Si", 0.6218, 0.67, 0.9362], ["N", 0.0929, 0.6067, 0.4453], ["N", 0.6304, 0.1401, 0.9823], ["N", 0.9949, 0.3892, 0.6281], ["Si", 0.2326, 0.482, 0.8318], ["Si", 0.0256, 0.017, 0.5628], ["N", 0.4287, 0.3823, 0.9135], ["B", 0.4558, 0.1914, 0.7642], ["O", 0.1982, 0.6166, 0.6422], ["N", 0.5019, 0.3751, 0.6676], ["O", 0.1362, 0.4004, 0.8494], ["B", 0.0493, 0.042, 0.8346], ["Si", 0.0682, 0.2939, 0.772], ["O", 0.0844, 0.0812, 0.4291], ["N", 0.7417, 0.707, 0.9615], ["B", 0.8067, 0.6859, 0.5698], ["B", 0.9972, 0.4639, 0.5988], ["N", 0.9914, 0.7967, 0.4856], ["B", 0.0316, 0.4247, 0.6667], ["N", 0.3015, 0.8448, 0.661], ["Si", 0.8545, 0.1459, 0.5081], ["O", 0.3739, 0.067, 0.8642], ["Si", 0.1497, 0.2568, 0.8491], ["N", 0.0127, 0.536, 0.573], ["B", 0.1462, 0.2178, 0.5674], ["Si", 0.1743, 0.6596, 0.7628], ["O", 0.9814, 0.6196, 0.9153], ["O", 0.7972, 0.908, 0.9479], ["N", 0.5664, 0.2765, 0.5369], ["B", 0.2765, 0.9559, 0.6521], ["N", 0.5178, 0.2988, 0.776], ["N", 0.7773, 0.1628, 0.5978], ["N", 0.342, 0.1873, 0.7656], ["O", 0.372, 0.5055, 0.6264], ["N", 0.6038, 0.5227, 0.9271], ["O", 0.5653, 0.4998, 0.824], ["N", 0.7146, 0.0469, 0.7703], ["N", 0.0445, 0.5309, 0.6869], ["N", 0.17, 0.2459, 0.8018], ["O", 0.1198, 0.6734, 0.9734], ["O", 0.6956, 0.2531, 0.4548], ["Si", 0.4732, 0.2459, 0.5738], ["N", 0.2747, 0.4137, 0.4966], ["B", 0.6532, 0.1564, 0.9437], ["N", 0.9358, 0.9812, 0.6761], ["N", 0.1731, 0.3067, 0.5441], ["Si", 0.3971, 0.9455, 0.8439], ["B", 0.3317, 0.7816, 0.6296], ["Si", 0.046, 0.717, 0.9371], ["N", 0.8813, 0.8975, 0.4305], ["N", 0.2296, 0.7769, 0.4702], ["N", 0.3555, 0.2749, 0.6414], ["B", 0.481, 0.2824, 0.6423], ["N", 0.6049, 0.7611, 0.8988], ["N", 0.8171, 0.5013, 0.9388], ["O", 0.1116, 0.8066, 0.91], ["Si", 0.4533, 0.5617, 0.8411], ["N", 0.2344, 0.3278, 0.958], ["B", 0.8046, 0.7769, 0.7179], ["Si", 0.2721, 0.4207, 0.5454], ["N", 0.0322, 0.6214, 0.7584], ["N", 0.9615, 0.034, 0.6056], ["Si", 0.6343, 0.4151, 0.6781], ["Si", 0.6997, 0.3402, 0.5381], ["B", 0.6543, 0.1484, 0.4708], ["O", 0.7333, 0.0901, 0.4915], ["N", 0.3654, 0.9742, 0.4476], ["N", 0.3709, 0.4399, 0.8268], ["N", 0.9907, 0.4161, 0.7842], ["Si", 0.6407, 0.332, 0.7529], ["N", 0.3227, 0.1727, 0.5023], ["O", 0.1731, 0.5311, 0.7892], ["B", 0.7158, 0.3129, 0.8271], ["O", 0.0939, 0.9416, 0.8485], ["N", 0.0992, 0.323, 0.6743]]}, "structure_after_r2scan": {"lattice_angstrom": [[11.782, 0.0, 0.0], [0.0, 11.782, 0.0], [0.0, 0.0, 35.691]], "sites_fractional": [["Ga", 0.9895, 0.985, 0.4028], ["In", 0.2351, 0.267, 0.4124], ["Ga", 0.9872, 0.4948, 0.4256], ["In", 0.2118, 0.7007, 0.4111], ["Ga", 0.4904, 0.0194, 0.4151], ["In", 0.7851, 0.2856, 0.402], ["Ga", 0.4952, 0.4799, 0.4106], ["In", 0.7711, 0.7803, 0.4015], ["As", 0.0983, 0.3859, 0.3724], ["As", 0.3788, 0.1404, 0.3727], ["As", 0.1177, 0.8599, 0.3688], ["As", 0.3858, 0.6222, 0.374], ["As", 0.6121, 0.3702, 0.3675], ["As", 0.8844, 0.1248, 0.3665], ["As", 0.5987, 0.8828, 0.3745], ["As", 0.8871, 0.6195, 0.373], ["Ga", 0.0036, 0.2527, 0.3284], ["In", 0.2509, 0.0004, 0.3315], ["Ga", 0.997, 0.7452, 0.3287], ["In", 0.2479, 0.4978, 0.3309], ["Ga", 0.4968, 0.2479, 0.3281], ["In", 0.7426, 0.9973, 0.3294], ["Ga", 0.4945, 0.7479, 0.3302], ["In", 0.7497, 0.5034, 0.3296], ["As", 0.1151, 0.125, 0.2888], ["As", 0.385, 0.375, 0.2888], ["As", 0.1151, 0.625, 0.2888], ["As", 0.385, 0.875, 0.2888], ["As", 0.6151, 0.125, 0.2888], ["As", 0.885, 0.375, 0.2888], ["As", 0.6151, 0.625, 0.2888], ["As", 0.885, 0.875, 0.2888], ["Ga", 0.0, 0.0, 0.2476], ["In", 0.25, 0.25, 0.2476], ["Ga", 0.0, 0.5, 0.2476], ["In", 0.25, 0.75, 0.2476], ["Ga", 0.5, 0.0, 0.2476], ["In", 0.75, 0.25, 0.2476], ["Ga", 0.5, 0.5, 0.2476], ["In", 0.75, 0.75, 0.2476], ["As", 0.1151, 0.375, 0.2063], ["As", 0.385, 0.125, 0.2063], ["As", 0.1151, 0.875, 0.2063], ["As", 0.385, 0.625, 0.2063], ["As", 0.6151, 0.375, 0.2063], ["As", 0.885, 0.125, 0.2063], ["As", 0.6151, 0.875, 0.2063], ["As", 0.885, 0.625, 0.2063], ["Ga", 0.0, 0.25, 0.1651], ["In", 0.25, 0.0, 0.1651], ["Ga", 0.0, 0.75, 0.1651], ["In", 0.25, 0.5, 0.1651], ["Ga", 0.5, 0.25, 0.1651], ["In", 0.75, 0.0, 0.1651], ["Ga", 0.5, 0.75, 0.1651], ["In", 0.75, 0.5, 0.1651], ["As", 0.1151, 0.125, 0.1238], ["As", 0.385, 0.375, 0.1238], ["As", 0.1151, 0.625, 0.1238], ["As", 0.385, 0.875, 0.1238], ["As", 0.6151, 0.125, 0.1238], ["As", 0.885, 0.375, 0.1238], ["As", 0.6151, 0.625, 0.1238], ["As", 0.885, 0.875, 0.1238], ["Ga", 0.0042, 0.9939, 0.0835], ["In", 0.2536, 0.2508, 0.0813], ["Ga", 0.0088, 0.4887, 0.0844], ["In", 0.2545, 0.7412, 0.0811], ["Ga", 0.5073, 0.9925, 0.0846], ["In", 0.7586, 0.2503, 0.0806], ["Ga", 0.5014, 0.5007, 0.0792], ["In", 0.7496, 0.7495, 0.0827], ["As", 0.12, 0.3811, 0.0384], ["As", 0.3998, 0.121, 0.0471], ["As", 0.1335, 0.8886, 0.0425], ["As", 0.3675, 0.6088, 0.0342], ["As", 0.6447, 0.3998, 0.0406], ["As", 0.8949, 0.1119, 0.0395], ["As", 0.6053, 0.8622, 0.041], ["As", 0.8977, 0.6214, 0.0465], ["Ga", 0.0644, 0.198, 0.0098], ["In", 0.2998, 0.9846, 0.9962], ["Ga", 0.0297, 0.7396, 0.0134], ["In", 0.2302, 0.4896, 0.9799], ["Ga", 0.543, 0.2346, 0.0147], ["In", 0.7268, 0.0083, 0.004], ["Ga", 0.4381, 0.7839, 0.0015], ["In", 0.7757, 0.5422, 0.9935], ["N", 0.4813, 0.4286, 0.4959], ["N", 0.1577, 0.2777, 0.7377], ["N", 0.5726, 0.2031, 0.9178], ["N", 0.2867, 0.834, 0.8617], ["Si", 0.6975, 0.2499, 0.6168], ["B", 0.1691, 0.3255, 0.7021], ["Si", 0.1789, 0.5483, 0.6838], ["Si", 0.8544, 0.3243, 0.8863], ["B", 0.2477, 0.2008, 0.9639], ["B", 0.5897, 0.4658, 0.4815], ["B", 0.2326, 0.2242, 0.7677], ["N", 0.3189, 0.8678, 0.7362], ["N", 0.1441, 0.0891, 0.5552], ["N", 0.0431, 0.136, 0.857], ["Si", 0.1111, 0.6909, 0.4814], ["B", 0.9691, 0.1344, 0.8903], ["O", 0.9115, 0.4519, 0.8828], ["N", 0.6597, 0.2004, 0.7257], ["B", 0.9354, 0.8424, 0.4593], ["N", 0.2491, 0.4207, 0.6911], ["B", 0.7291, 0.4881, 0.5899], ["N", 0.6267, 0.4336, 0.7257], ["B", 0.8116, 0.7833, 0.9572], ["N", 0.5474, 0.2228, 0.6144], ["N", 0.819, 0.277, 0.5173], ["N", 0.7448, 0.8652, 0.7292], ["N", 0.4924, 0.731, 0.9559], ["N", 0.7462, 0.5961, 0.5879], ["O", 0.0613, 0.8816, 0.5503], ["O", 0.9786, 0.0157, 0.8021], ["O", 0.4128, 0.6724, 0.821], ["O", 0.8259, 0.1391, 0.6872], ["N", 0.8913, 0.0166, 0.7416], ["Si", 0.7844, 0.3544, 0.4775], ["O", 0.5106, 0.9232, 0.9187], ["N", 0.5959, 0.2869, 0.8479], ["N", 0.8697, 0.7514, 0.5544], ["B", 0.8621, 0.0885, 0.5855], ["O", 0.1434, 0.2266, 0.6081], ["Si", 0.2874, 0.5769, 0.6075], ["B", 0.9627, 0.9532, 0.6373], ["N", 0.2313, 0.5016, 0.9177], ["Si", 0.2146, 0.2715, 0.4966], ["Si", 0.5972, 0.8868, 0.8825], ["Si", 0.353, 0.3858, 0.6605], ["Si", 0.2706, 0.3599, 0.9139], ["Si", 0.7002, 0.5511, 0.7119], ["Si", 0.7997, 0.9941, 0.9133], ["N", 0.9391, 0.2337, 0.9087], ["N", 0.8203, 0.287, 0.8412], ["O", 0.2032, 0.0005, 0.908], ["N", 0.8679, 0.3955, 0.4416], ["B", 0.6411, 0.8001, 0.7349], ["B", 0.3759, 0.4193, 0.4753], ["O", 0.5385, 0.8364, 0.7462], ["Si", 0.8633, 0.3112, 0.796], ["O", 0.9257, 0.0233, 0.8993], ["N", 0.712, 0.3746, 0.5864], ["N", 0.7112, 0.2918, 0.6638], ["N", 0.358, 0.1305, 0.5774], ["B", 0.7349, 0.2083, 0.6933], ["O", 0.9327, 0.7716, 0.9638], ["O", 0.0143, 0.8429, 0.6379], ["O", 0.4619, 0.3119, 0.9803], ["B", 0.0529, 0.1496, 0.4564], ["N", 0.2243, 0.5287, 0.5671], ["Si", 0.4549, 0.2547, 0.9396], ["N", 0.7226, 0.3342, 0.7882], ["O", 0.9501, 0.1358, 0.4747], ["O", 0.6678, 0.5247, 0.667], ["B", 0.8996, 0.5174, 0.914], ["N", 0.3653, 0.9154, 0.7964], ["N", 0.2392, 0.2387, 0.8835], ["O", 0.596, 0.52, 0.4477], ["N", 0.5066, 0.0702, 0.751], ["O", 0.7191, 0.949, 0.8794], ["O", 0.1112, 0.8424, 0.7055], ["N", 0.2326, 0.0342, 0.6385], ["B", 0.0743, 0.2893, 0.6335], ["B", 0.0367, 0.5019, 0.7778], ["O", 0.5216, 0.9085, 0.8458], ["B", 0.1089, 0.5727, 0.5545], ["Si", 0.4082, 0.0644, 0.4811], ["O", 0.3732, 0.4057, 0.4365], ["Si", 0.99, 0.8388, 0.6838], ["N", 0.3476, 0.1491, 0.9411], ["Si", 0.9931, 0.7701, 0.5347], ["Si", 0.2408, 0.7952, 0.7053], ["Si", 0.4442, 0.9374, 0.7558], ["B", 0.6212, 0.2768, 0.8886], ["Si", 0.4929, 0.3557, 0.8185], ["O", 0.8341, 0.5211, 0.7195], ["N", 0.9026, 0.0698, 0.5455], ["B", 0.4804, 0.4798, 0.9113], ["N", 0.6903, 0.6895, 0.7233], ["N", 0.4181, 0.5643, 0.8878], ["N", 0.0956, 0.6641, 0.5284], ["N", 0.69, 0.435, 0.5031], ["N", 0.343, 0.9593, 0.5165], ["N", 0.2299, 0.5972, 0.8548], ["B", 0.2943, 0.563, 0.8905], ["N", 0.1841, 0.1254, 0.9868], ["Si", 0.9472, 0.5944, 0.7145], ["Si", 0.2847, 0.0742, 0.5393], ["N", 0.7154, 0.3453, 0.9025], ["Si", 0.1651, 0.8899, 0.8835], ["Si", 0.2838, 0.7153, 0.8334], ["N", 0.2218, 0.7469, 0.7892], ["B", 0.781, 0.9641, 0.7481], ["Si", 0.2802, 0.1498, 0.618], ["N", 0.1272, 0.2459, 0.4613], ["N", 0.3994, 0.3559, 0.5586], ["B", 0.5165, 0.808, 0.9268], ["B", 0.7036, 0.4467, 0.9237], ["N", 0.2189, 0.651, 0.7166], ["N", 0.5386, 0.0992, 0.4624], ["Si", 0.29, 0.1079, 0.8987], ["B", 0.8828, 0.0485, 0.7015], ["Si", 0.3043, 0.8833, 0.4779], ["B", 0.4822, 0.3578, 0.5289], ["N", 0.9332, 0.2021, 0.7733], ["O", 0.7482, 0.1044, 0.9319], ["B", 0.9324, 0.0798, 0.7739], ["B", 0.6279, 0.0966, 0.7476], ["N", 0.9053, 0.7314, 0.702], ["B", 0.2905, 0.8432, 0.7751], ["N", 0.3647, 0.6966, 0.6039], ["Si", 0.6123, 0.6617, 0.9364], ["N", 0.0946, 0.5993, 0.4449], ["N", 0.6258, 0.1362, 0.9838], ["N", 0.9873, 0.3765, 0.6253], ["Si", 0.2211, 0.4694, 0.8311], ["Si", 0.0221, 0.0066, 0.5629], ["N", 0.4216, 0.3719, 0.9126], ["B", 0.4425, 0.1756, 0.7639], ["O", 0.1936, 0.5993, 0.6418], ["N", 0.4901, 0.3516, 0.6695], ["O", 0.1259, 0.386, 0.8481], ["B", 0.0351, 0.0291, 0.8357], ["Si", 0.0562, 0.2761, 0.7719], ["O", 0.0868, 0.071, 0.4307], ["N", 0.7303, 0.6989, 0.9629], ["B", 0.8117, 0.6725, 0.5709], ["B", 0.9929, 0.451, 0.5959], ["N", 0.994, 0.789, 0.4857], ["B", 0.0202, 0.4094, 0.6644], ["N", 0.2938, 0.8278, 0.6601], ["Si", 0.8539, 0.1388, 0.5078], ["O", 0.3622, 0.0549, 0.8631], ["Si", 0.1412, 0.243, 0.8484], ["N", 0.0111, 0.5223, 0.5698], ["B", 0.1409, 0.2078, 0.5662], ["Si", 0.1628, 0.6441, 0.7619], ["O", 0.9736, 0.6091, 0.9159], ["O", 0.7878, 0.8978, 0.9475], ["N", 0.565, 0.2658, 0.5375], ["B", 0.2618, 0.9356, 0.6488], ["N", 0.5045, 0.2817, 0.7767], ["N", 0.7715, 0.1519, 0.5967], ["N", 0.3293, 0.1662, 0.7627], ["O", 0.3611, 0.4763, 0.6265], ["N", 0.5953, 0.5139, 0.9271], ["O", 0.5528, 0.4877, 0.822], ["N", 0.7068, 0.0352, 0.7681], ["N", 0.0343, 0.5148, 0.6853], ["N", 0.1609, 0.2285, 0.8011], ["O", 0.112, 0.6661, 0.974], ["O", 0.6931, 0.2506, 0.4551], ["Si", 0.4698, 0.2326, 0.5739], ["N", 0.2737, 0.4055, 0.4964], ["B", 0.6471, 0.1501, 0.9451], ["N", 0.9287, 0.968, 0.6764], ["N", 0.1693, 0.2967, 0.5432], ["Si", 0.3853, 0.9324, 0.8434], ["B", 0.3343, 0.7605, 0.6311], ["Si", 0.0361, 0.7075, 0.9379], ["N", 0.8838, 0.8908, 0.4307], ["N", 0.2304, 0.7694, 0.4687], ["N", 0.3474, 0.2484, 0.6428], ["B", 0.4727, 0.2606, 0.6431], ["N", 0.5972, 0.7532, 0.8991], ["N", 0.8097, 0.4905, 0.9394], ["O", 0.1014, 0.7965, 0.9104], ["Si", 0.4421, 0.55, 0.84], ["N", 0.2266, 0.3177, 0.9572], ["B", 0.7933, 0.76, 0.7164], ["Si", 0.2698, 0.409, 0.5454], ["N", 0.0213, 0.604, 0.7567], ["N", 0.9564, 0.0234, 0.6056], ["Si", 0.6207, 0.3975, 0.6789], ["Si", 0.6982, 0.3302, 0.5393], ["B", 0.6524, 0.1447, 0.4708], ["O", 0.7326, 0.0852, 0.4905], ["N", 0.3685, 0.9661, 0.4463], ["N", 0.3593, 0.4267, 0.8267], ["N", 0.9801, 0.4002, 0.7834], ["Si", 0.6269, 0.3173, 0.7536], ["N", 0.3176, 0.164, 0.5011], ["O", 0.1628, 0.5157, 0.7882], ["B", 0.704, 0.3018, 0.8277], ["O", 0.0817, 0.9302, 0.8495], ["N", 0.0836, 0.3052, 0.6728]]}, "definitions": "The barrier for holes is the channel's valence edge less the insulator's, and that for electrons is the insulator's conduction edge less the channel's. By our own rule, the glass's valence edge passes over one filled level for every 20 anions, which in oxides usually puts it 0.2 to 0.7 eV under the highest, and with nitrogen can put it further. Its conduction edge passes over up to as many empty levels that are spread over fewer than ten atoms.", "notes_on_the_results": {"why_null": "Most of this design's stacks have no gap, so charge can cross their interfaces and pin the line-up. The mean barriers are left null, as are those of each stack with no gap."}, "run_times": ["r²SCAN and HSE06 on the channel's crystal in our DFT code (8 atoms): 279 s on 16 vCPUs (AMD EPYC).", "melt, quench and vibrations of the glass with PET-MAD, 6 runs (138 atoms): 3,521 to 3,657 s each on 4 vCPUs (AMD EPYC).", "r²SCAN relaxation of the glass in our DFT code, with no result, 2 runs: 239 to 408 s each on 16 vCPUs (AMD EPYC, Intel Xeon).", "r²SCAN relaxation of the glass in our DFT code, 4 runs (138 atoms): 131 to 384 s each on 16 vCPUs (AMD EPYC, Intel Xeon).", "levels of the glass in our DFT code, once with HSE06 and twice with dielectric-dependent PBE0, 4 runs (138 atoms): 196 to 480 s each on 16 vCPUs (AMD EPYC, Intel Xeon).", "melt and quench of the insulator on the channel with PET-MAD, 10 runs (290 atoms): 763 to 4,277 s each on 16 vCPUs (AMD EPYC, Intel Xeon).", "r²SCAN relaxation of the stack in our DFT code, 10 runs (290 atoms): 291 to 980 s each on 16 vCPUs (AMD EPYC, Intel Xeon)."]}